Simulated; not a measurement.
{"formula": "Hf2Au", "space_group": "I4/mmm", "property": "orbital make-up of the electronic states", "method": {"name": "r²SCAN, with Löwdin's projections of the states", "program": "our DFT code", "known_error": "In our tests on 61 crystals, our DFT code and VASP agreed within 0.05 eV on a centre and 1 point on a share nine times in ten, but another choice of orbitals often changes a share by 10 to 60% of itself, and typically moves a centre by 0.1 eV, or by 0.3 for an early metal's d and 0.7 for a metal's p."}, "notes": ["Our DFT code projects the states on free atoms' orbitals, made orthogonal by Löwdin's method, and our own script averages over energy, so counts and shares are approximate.", "A shell's centre is the mean energy of the middle 80% of its filled states, over all its element's atoms, and its marks are the means around their 10% and 90% points. Its count includes its share of the bonds, so a formally empty shell has one too.", "Energies are from the Fermi level, and states are counted down to −12 eV, or −17 for Hf 5d. A shell may have gaps between its marks, so its centre is a mean and needn't be a level. Weight in a distant band can pull a mark far out, and the centre too.", "Densities of states are of both spins, and are converged to about 5%, except beside narrow peaks and in dips. Those at the Fermi level are averaged over about 0.1 eV, so beside a steep edge they take in its tail.", "The rest of the states lies in shells that aren't named, such as most elements' outer s, or in no orbital, as between the atoms. Most metals' empty p shells aren't projected on, so their neighbours' counts and shares take in part of that weight.", "These states are calculated without spin–orbit coupling, which would split Au 5d and Hf 5d."], "structure": {"cell": {"a": 3.228, "c": 11.683}, "sites": [["Hf", "4e", 0, 0, 0.338], ["Au", "2a", 0, 0, 0]], "relaxed_in": "r²SCAN", "starting_structure": "a measured one from the Crystallography Open Database"}, "values": {"filled_shells": {"Hf 5d": {"electrons_per_atom": 3.1, "centre_eV": -1.93, "lower_mark_eV": -5.5, "upper_mark_eV": -0.5}, "Au 5d": {"electrons_per_atom": 9.5, "centre_eV": -5.36, "lower_mark_eV": -6.2, "upper_mark_eV": -3.7}}, "states_at_the_fermi_level_per_eV_per_atom": 0.28, "mean_states_per_eV_per_atom_in_ranges_from_the_fermi_level": {"−1.5 to 0 eV": 0.89, "−0.3 to 0 eV": 0.47, "0 to 0.3 eV": 0.23, "0 to 1.5 eV": 0.7}, "shares_at_the_fermi_level_percent": {"Hf 5d": 60, "Au 5d": 5, "the rest": 34}, "states_at_the_fermi_level_per_eV_per_atom_of_its_element": {"Hf 5d": 0.26, "Au 5d": 0.045}}, "ground_state": {"method": "r²SCAN", "program": "our DFT code", "energy_above_hull_meV_per_atom": 0, "magnetic_order": "none"}, "notes_on_the_results": {"notes": ["Within 1.5 eV of the Fermi level the density of states, per eV and atom and averaged over about 0.1 eV, is highest (1.33) at −0.95 eV. It stays above half of that from −1.78 to −0.43 eV. Within 1.5 eV of the Fermi level it is lowest (0.22) at +0.20 eV."]}, "run_times": {"this_property": ["Our DFT code, r²SCAN single point with density of states (3 atoms, 11×11×11 k-mesh, 21×21×21 k-mesh for the density of states): 23 s on 4 vCPUs (AMD EPYC)."]}}